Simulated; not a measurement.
{"formula": "SrCrO4", "space_group": "P2_1/c", "property": "surface energy and band edges", "of": {"face": "(0 0 1)", "termination": "O, with 2 O at 0.67 Å beneath it as cut"}, "method": {"name": "r²SCAN on a slab, with HSE06 for the band edges that are marked so", "program": "dft", "known_error": "In our tests on ten faces, ionisation energies were on average 0.4 eV off in HSE06 and 0.8 in r²SCAN, and up to 1.1 and 1.7 too low (MgO), and seven faces' affinities 0.3 and 0.4 eV off on average, and up to 0.9 and 1.2; the surface energy is untested."}, "notes": ["The band edges are the crystal's own, and leave out the face's states in the gap.", "The cut breaks 12.1 Sr–O (2.58 to 2.71 Å) bonds per nm², for the two new faces together.", "The slab is bare and stoichiometric. A learned potential (PET-OMat) chose its cut and starting positions, from which r²SCAN relaxed it, with its middle held. A reconstruction may have been missed.", "The remaining notes are on the crystal's structure and ground state.", "In a chromate or an alkali metal's vanadate, the gap in r²SCAN can be too wide, as four were by 15 to 23% in our tests."], "values": {"surface_energy_J_per_m2": 0.38, "ionisation_energy_eV": 7.83, "electron_affinity_eV": 4.71, "ionisation_energy_hse06_eV": 8.57, "electron_affinity_hse06_eV": 4.29, "gap_at_face_eV": 2.89, "filled_surface_states_above_valence_top_eV": 0.23, "tensile_surface_stress_averaged_over_directions_N_per_m": 1.0, "outer_atoms_move_out_from_slab_middle_A": {"O": -0.01}}, "structure": {"cell": {"a": 6.734, "b": 7.392, "c": 8.595, "beta": 126.57}, "sites": [["Sr", "4e", 0.1709, 0.1578, 0.2731], ["Cr", "4e", 0.3119, 0.6652, 0.1971], ["O", "4e", 0.1199, 0.6618, 0.6197], ["O", "4e", 0.2003, 0.5046, 0.2568], ["O", "4e", 0.33, 0.6019, 0.0238], ["O", "4e", 0.4071, 0.2202, 0.1217]], "relaxed_in": "r²SCAN", "starting_structure": "a measured one from the Crystallography Open Database", "slab": {"atoms": 72, "thickness_A": 20.7, "surface_cell": {"a": 6.73, "b": 7.39, "gamma": 90.0}}}, "ground_state": {"method": "r²SCAN", "program": "dft", "energy_above_hull_meV_per_atom": 0, "magnetic_order": "none"}, "run_times": {"this_property": ["The learned potential PET-OMat, first guess at the structure, which DFT may not use (24 atoms): 12 s on 4 vCPUs (Intel Xeon).", "The learned potential PET-OMat, screening and relaxations of candidate slabs, 3 runs (at most 128 atoms): from 3.0 min (1 face) to 11 min (16 faces) on 16 vCPUs (AMD EPYC), summing to 18 min.", "r²SCAN relaxation in a fixed cell (72 atoms, 6 k-points, cell with vacuum, 6 steps): 4 s on one H100 GPU.", "r²SCAN relaxation in a fixed cell (48 atoms, 9 k-points, cell with vacuum, 7 steps): 18 s on 16 vCPUs (AMD EPYC).", "r²SCAN relaxation in a fixed cell (48 atoms, 9 k-points, cell with vacuum, 6 steps): 59 s on 4 vCPUs (Intel Xeon 6975P-C).", "r²SCAN single point (72 atoms, 6 k-points, cell with vacuum): 4 s on one H100 GPU.", "r²SCAN single point, 5 runs: from 9 s (24 atoms, 36 k-points) to 2.2 min (48 atoms, 9 k-points, cell with vacuum) on 4 vCPUs (Intel Xeon), summing to 3.4 min.", "r²SCAN relaxation in a fixed cell, 3 runs (cell with vacuum): from 54 s (72 atoms, 9 k-points, 6 steps) to 83 s (96 atoms, 6 k-points, 5 steps) on 16 vCPUs (Intel Xeon), summing to 3.2 min.", "r²SCAN single point, 6 runs (cell with vacuum): from 18 s (48 atoms, 4 k-points) to 49 s (96 atoms, 6 k-points) on 16 vCPUs (Intel Xeon), summing to 3.1 min.", "r²SCAN single point with band energies, 3 runs (cell with vacuum): from 59 s (72 atoms, 9 k-points, bands at 20 k-points) to 2.0 min (96 atoms, 6 k-points, bands at 17 k-points) on 16 vCPUs (Intel Xeon), summing to 4.3 min.", "r²SCAN single point with band energies, 2 runs (24 atoms, bands at 1 k-point): 14 s (20 k-points) and 27 s (3×3×3 k-mesh) on 4 vCPUs (Intel Xeon).", "HSE06 single point with band energies (24 atoms, 20 k-points, bands at 5 k-points): 38 s on 16 vCPUs (Intel Xeon).", "HSE06 single point, 3 runs (4 k-points, cell with vacuum): from 61 s (48 atoms) to 3.1 min (72 atoms) on 16 vCPUs (Intel Xeon), summing to 5.9 min.", "Together these used 9.8 vCPU-hours and 8 s of an H100.", "These runs were for 3 cuts of its faces together."]}}